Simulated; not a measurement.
{"formula": "C4H8CuN4O8", "space_group": "C2/c", "property": "electric field gradients and quadrupole couplings", "method": {"name": "r²SCAN+rVV10", "program": "dft", "known_error": "In our tests on 74 crystals, none a known magnet or with a U, 83 quadrupole couplings lay typically 10% from the measured ones, but small ones can be far off, and in four salts with nearly degenerate d orbitals Fe's Mössbauer splittings were mostly 1.6 to 3 times too large."}, "notes": ["The gradients are for atoms at rest. Vzz is the tensor's principal value of largest size. A coupling is the size of eQVzz/h, for the isotope's tabulated quadrupole moment Q (Stone, IAEA, INDC(NDS)-0833, 2021). A site's number counts its element's sites in the structure's order.", "The gradients are those of the magnetic state, whose order, uneven filling of the orbitals or slight distortion can give a site a gradient or an asymmetry that the structure's symmetry forbids. Where it makes a site's atoms differ, the largest is given. An NQR line leaves out the hyperfine field of that order, which would split it.", "Our tests had no ²H, and no ¹⁴N in a molecule. Where water or a CH₃, NH₃ or NH₄ group turns, a measured coupling is an average, and can be far smaller.", "The remaining notes are on the crystal's structure and ground state.", "Without a U, the gap in r²SCAN+rVV10 of a compound with moments on an open d shell can be several times too narrow.", "r²SCAN+rVV10 can choose the wrong magnetic order, or give one to a crystal that really has none."], "caution": "Some of these results are doubtful; see the notes after them.", "structure": {"cell": {"a": 11.714, "b": 11.385, "c": 7.411, "beta": 112.22}, "sites": [["Cu", "4c", 0.25, 0.25, 0], ["C", "4e", 0, 0.0297, 0.25], ["C", "4e", 0, 0.7945, 0.25], ["C", "8f", 0.1005, 0.0333, 0.8718], ["O", "8f", 0.1307, 0.2352, 0.5043], ["O", "8f", 0.1329, 0.4165, 0.415], ["O", "8f", 0.1394, 0.3641, 0.0621], ["O", "8f", 0.1977, 0.3734, 0.7218], ["N", "8f", 0.101, 0.1509, 0.8678], ["N", "8f", 0.1537, 0.3393, 0.5477], ["H", "4e", 0, 0.1246, 0.25], ["H", "4e", 0, 0.6998, 0.25], ["H", "8f", 0.1393, 0.4452, 0.0145], ["H", "8f", 0.1395, 0.3709, 0.1948], ["H", "8f", 0.1819, 0.0094, 0.4737]], "relaxed_in": "r²SCAN+rVV10", "starting_structure": "a measured one from the Crystallography Open Database"}, "values": {"sites": {"Cu": {"Vzz_1e21_V_per_m2": -15.3, "asymmetry": 0.23, "Vzz_axis": "at 88° to its shortest bond (to N)", "isotope": "63Cu", "quadrupole_coupling_size_MHz": 81.3, "highest_NQR_line_MHz": 41.0}, "C1": {"Vzz_1e21_V_per_m2": 3.29, "asymmetry": 0.3}, "C2": {"Vzz_1e21_V_per_m2": 3.58, "asymmetry": 0.94}, "C3": {"Vzz_1e21_V_per_m2": 4.17, "asymmetry": 0.76}, "O1": {"Vzz_1e21_V_per_m2": -20.8, "asymmetry": 0.99, "isotope": "17O", "quadrupole_coupling_size_MHz": 12.9, "highest_NQR_line_MHz": 3.41}, "O2": {"Vzz_1e21_V_per_m2": 21.8, "asymmetry": 0.61, "isotope": "17O", "quadrupole_coupling_size_MHz": 13.5, "highest_NQR_line_MHz": 3.8}, "O3": {"Vzz_1e21_V_per_m2": -13.4, "asymmetry": 0.57, "isotope": "17O", "quadrupole_coupling_size_MHz": 8.27, "highest_NQR_line_MHz": 2.35}, "O4": {"Vzz_1e21_V_per_m2": 21.6, "asymmetry": 0.77, "isotope": "17O", "quadrupole_coupling_size_MHz": 13.4, "highest_NQR_line_MHz": 3.67}, "N1": {"Vzz_1e21_V_per_m2": -5.52, "asymmetry": 0.05, "isotope": "14N", "quadrupole_coupling_size_MHz": 2.73, "highest_NQR_line_MHz": 2.08}, "N2": {"Vzz_1e21_V_per_m2": 0.5, "asymmetry": 0.65, "isotope": "14N", "quadrupole_coupling_size_MHz": 0.249, "highest_NQR_line_MHz": 0.227}, "H1": {"Vzz_1e21_V_per_m2": 2.76, "asymmetry": 0.04, "isotope": "2H", "quadrupole_coupling_size_MHz": 0.191, "highest_NQR_line_MHz": 0.145}, "H2": {"Vzz_1e21_V_per_m2": 2.78, "asymmetry": 0.07, "isotope": "2H", "quadrupole_coupling_size_MHz": 0.192, "highest_NQR_line_MHz": 0.147}, "H3": {"Vzz_1e21_V_per_m2": 3.11, "asymmetry": 0.13, "isotope": "2H", "quadrupole_coupling_size_MHz": 0.215, "highest_NQR_line_MHz": 0.168}, "H4": {"Vzz_1e21_V_per_m2": 3.23, "asymmetry": 0.14, "isotope": "2H", "quadrupole_coupling_size_MHz": 0.223, "highest_NQR_line_MHz": 0.175}, "H5": {"Vzz_1e21_V_per_m2": 2.67, "asymmetry": 0.06, "isotope": "2H", "quadrupole_coupling_size_MHz": 0.185, "highest_NQR_line_MHz": 0.141}}}, "ground_state": {"method": "r²SCAN+rVV10", "program": "dft", "energy_above_hull_meV_per_atom": 460, "magnetic_order": "antiferromagnetic"}, "notes_on_the_results": {"notes": ["By Löwdin's projections, Cu's d orbitals hold 9.28 electrons, and dxy + dx²−y² − (dxz + dyz)/2 − dz² is −0.63, with z along the axis of Vzz. These counts move charge from anions to cations, so they compare only between sites with like neighbours, and to about 0.03 electron. A positive imbalance makes Vzz more positive, but uneven p orbitals, which aren't counted, often outweigh it.", "Where the asymmetry is near 1, Vzz's sign and axis say little.", "The remaining notes are on the crystal's structure and ground state.", "Its volume ends 6% smaller than in the measured structure from which it began. The calculation leaves out thermal and zero-point expansion."]}, "run_times": {"this_property": ["r²SCAN+rVV10 single point with electric field gradients (50 atoms, 96 k-points, spin-polarised): 2.0 min on 16 vCPUs (AMD EPYC).", "r²SCAN+rVV10 single point (50 atoms, 96 k-points, spin-polarised): 2.4 min on 16 vCPUs (AMD EPYC).", "Together these used 70 vCPU-minutes."]}}